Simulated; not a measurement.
{"series": "The step along [1-210] (that of faces tilted towards (10-10)) between (10-11) terraces, on the (20-21) faces of hcp crystals", "what_changes": "the crystal", "about": "These values are gathered from the members' own records, and the series may have further members that aren't given here. A pair of members is compared in the methods that have both. The methods disagree on it if two put it in opposite orders, each by more than any stated margin, and it's otherwise too close to tell if one is within that margin. Signs are counted likewise. A percentage is null where the mean size is within the margin. Agreement between methods doesn't show that they're right.", "quantities": [{"quantity": "the step's energy, in meV/Å, with its lowest ending", "methods_and_checks": [{"for": ["Co"], "about": "Single points in VASP on PBEsol's structures, each stretched to the method's own bulk lattice, at 0 K and with no reconstruction. The slabs are about 18 Å thick, with 0.3 eV of smearing. The method missed our check against 13 measured step energies: r²SCAN+rVV10 was within 20% on Cu, Ag, Pt and Pb, but far off on TiN(111) and Nb(110). Its dipoles were 28% and 76% under two measured ones. For cobalt, r²SCAN+rVV10 may be unreliable. Unlike PBEsol, RPBE and the LDA, it puts the fcc crystal below the hcp one in our runs, and its energies of steps on fcc Co(100) are 53 to 71% above PBEsol's."}, {"for": ["Ru"], "about": "Single points in VASP on PBEsol's structures, each stretched to the method's own bulk lattice, at 0 K and with no reconstruction. The slabs are about 18 Å thick, with 0.3 eV of smearing. The method missed our check against 13 measured step energies: r²SCAN+rVV10 was within 20% on Cu, Ag, Pt and Pb, but far off on TiN(111) and Nb(110). Its dipoles were 28% and 76% under two measured ones."}], "members": [{"member": "Co", "r²SCAN+rVV10": 40.0, "PBEsol": 42.0, "RPBE": 26.0, "LDA": 50.2}, {"member": "Ru", "r²SCAN+rVV10": 113.8, "PBEsol": 111.6, "RPBE": 91.4, "LDA": 116.1}], "agreement": {"margin": 3.0, "all methods": {"on_each_member's_sign": {"agree": 2, "disagree": 0}, "on_each_pair's_order": {"agree": 1, "disagree": 0}}, "PBEsol against r²SCAN+rVV10": {"on_each_member's_sign": {"agree": 2, "disagree": 0}, "on_each_pair's_order": {"agree": 1, "disagree": 0}, "mean_difference": -0.1, "mean_absolute_difference_as_percent_of_the_mean_size": 2.7, "mean_absolute_difference_in_changes_between_members_as_percent_of_their_mean_size": 5.7}, "RPBE against r²SCAN+rVV10": {"on_each_member's_sign": {"agree": 2, "disagree": 0}, "on_each_pair's_order": {"agree": 1, "disagree": 0}, "mean_difference": -18.2, "mean_absolute_difference_as_percent_of_the_mean_size": 23.7, "mean_absolute_difference_in_changes_between_members_as_percent_of_their_mean_size": 11.4}, "LDA against r²SCAN+rVV10": {"on_each_member's_sign": {"agree": 2, "disagree": 0}, "on_each_pair's_order": {"agree": 1, "disagree": 0}, "mean_difference": 6.25, "mean_absolute_difference_as_percent_of_the_mean_size": 8.1, "mean_absolute_difference_in_changes_between_members_as_percent_of_their_mean_size": 10.7}}}, {"quantity": "the step's dipole, in debye for each period, with its lowest ending", "methods_and_checks": [{"for": ["Co"], "about": "Single points in VASP on PBEsol's structures, each stretched to the method's own bulk lattice, at 0 K and with no reconstruction. The slabs are about 18 Å thick, with 0.3 eV of smearing. The method missed our check against 13 measured step energies: r²SCAN+rVV10 was within 20% on Cu, Ag, Pt and Pb, but far off on TiN(111) and Nb(110). Its dipoles were 28% and 76% under two measured ones. For cobalt, r²SCAN+rVV10 may be unreliable. Unlike PBEsol, RPBE and the LDA, it puts the fcc crystal below the hcp one in our runs, and its energies of steps on fcc Co(100) are 53 to 71% above PBEsol's."}, {"for": ["Ru"], "about": "Single points in VASP on PBEsol's structures, each stretched to the method's own bulk lattice, at 0 K and with no reconstruction. The slabs are about 18 Å thick, with 0.3 eV of smearing. The method missed our check against 13 measured step energies: r²SCAN+rVV10 was within 20% on Cu, Ag, Pt and Pb, but far off on TiN(111) and Nb(110). Its dipoles were 28% and 76% under two measured ones."}], "members": [{"member": "Co", "r²SCAN+rVV10": 0.007, "PBEsol": 0.039, "RPBE": 0.027, "LDA": 0.039}, {"member": "Ru", "r²SCAN+rVV10": 0.064, "PBEsol": 0.058, "RPBE": 0.052, "LDA": 0.056}], "agreement": {"margin": 0.02, "all methods": {"on_each_member's_sign": {"agree": 1, "disagree": 0, "too_close_to_tell": 1}, "on_each_pair's_order": {"agree": 0, "disagree": 0, "too_close_to_tell": 1}}, "PBEsol against r²SCAN+rVV10": {"on_each_member's_sign": {"agree": 1, "disagree": 0, "too_close_to_tell": 1}, "on_each_pair's_order": {"agree": 0, "disagree": 0, "too_close_to_tell": 1}, "mean_difference": 0.013, "mean_absolute_difference_as_percent_of_the_mean_size": 53.5, "mean_absolute_difference_in_changes_between_members_as_percent_of_their_mean_size": 66.7}, "RPBE against r²SCAN+rVV10": {"on_each_member's_sign": {"agree": 1, "disagree": 0, "too_close_to_tell": 1}, "on_each_pair's_order": {"agree": 1, "disagree": 0}, "mean_difference": 0.004, "mean_absolute_difference_as_percent_of_the_mean_size": 45.1, "mean_absolute_difference_in_changes_between_members_as_percent_of_their_mean_size": 56.1}, "LDA against r²SCAN+rVV10": {"on_each_member's_sign": {"agree": 1, "disagree": 0, "too_close_to_tell": 1}, "on_each_pair's_order": {"agree": 0, "disagree": 0, "too_close_to_tell": 1}, "mean_difference": 0.012, "mean_absolute_difference_as_percent_of_the_mean_size": 56.3, "mean_absolute_difference_in_changes_between_members_as_percent_of_their_mean_size": 70.2}}}]}